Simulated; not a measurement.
{"material": "amorphous Mo₄₉Si₂₉Al₂₂", "nominal_atomic_percent": {"Al": 22.0, "Mo": 49.0, "Si": 29.0}, "how_its_cells_were_made": "The learned potential PET-MAD-S 1.6 cooled 6 melts of about 100 atoms (starting temperature 2200 to 2500 K) at 24 to 28 K/ps, with its pressure corrected to DFT's, to 45% of their starting temperature, and then to 300 K in a few ps. VASP, in r²SCAN at one k-point, without spin, then relaxed each glass's atoms and volume at 0 K. So fast a quench leaves more disorder than a real glass has, and the composition may really crystallise or unmix.", "cell": "Number 1 of 6. One cell's values scatter about the glass's.", "atoms_in_the_cell": {"Al": 22, "Mo": 49, "Si": 29}, "structure": {"method": "A learned potential's quench, relaxed in r²SCAN by VASP.", "cubic_cell_side_angstrom": 11.433, "positions_angstrom": {"Al": [[7.08, 0.32, 7.04], [9.37, 0.62, 11.21], [9.29, 2.07, 6.35], [11.34, 0.56, 6.2], [11.41, 10.18, 4.27], [2.44, 4.31, 4.13], [6.69, 0.68, 3.81], [11.35, 1.24, 1.1], [5.2, 4.67, 7.41], [0.62, 3.84, 1.58], [7.23, 2.02, 0.21], [8.46, 4.23, 8.03], [10.09, 5.78, 0.96], [8.66, 7.65, 5.35], [4.75, 11.4, 5.45], [10.61, 7.82, 2.62], [9.08, 9.67, 10.75], [3.0, 3.79, 6.65], [8.8, 1.3, 2.23], [6.01, 7.54, 6.7], [1.75, 1.64, 7.61], [9.65, 11.42, 8.56]], "Mo": [[10.25, 5.68, 9.47], [2.13, 8.76, 9.21], [4.95, 3.18, 4.99], [4.34, 6.01, 5.07], [2.72, 11.32, 9.36], [4.86, 2.95, 0.38], [2.44, 10.65, 6.6], [2.93, 2.91, 9.49], [11.06, 8.02, 11.37], [6.53, 6.2, 9.06], [3.07, 5.88, 8.63], [4.38, 10.05, 11.03], [4.47, 5.45, 2.26], [7.21, 10.65, 0.9], [7.85, 2.94, 4.2], [10.4, 8.61, 8.58], [2.61, 4.65, 0.02], [1.48, 6.55, 1.67], [4.94, 9.97, 7.79], [6.4, 7.59, 3.83], [0.32, 10.5, 10.77], [5.19, 10.28, 2.97], [6.19, 2.9, 9.22], [8.8, 5.91, 3.48], [10.48, 5.78, 6.65], [10.0, 10.34, 1.86], [2.59, 1.25, 0.47], [10.9, 1.98, 3.95], [0.7, 8.65, 6.37], [7.74, 9.22, 8.23], [6.51, 8.73, 10.47], [4.18, 8.73, 5.07], [6.96, 9.74, 5.42], [4.59, 1.61, 7.54], [4.11, 6.97, 11.27], [10.79, 2.81, 8.43], [0.49, 3.32, 5.82], [0.02, 5.41, 3.63], [1.6, 6.17, 5.9], [9.75, 3.27, 11.43], [8.29, 7.83, 1.4], [7.5, 4.59, 1.57], [3.55, 8.06, 2.53], [7.07, 11.38, 9.69], [4.0, 1.31, 3.06], [2.4, 1.51, 5.1], [7.32, 5.32, 5.97], [9.09, 0.03, 4.68], [1.1, 9.81, 2.0]], "Si": [[9.61, 9.7, 6.35], [1.03, 4.56, 7.99], [0.74, 1.43, 10.05], [1.43, 7.83, 3.94], [8.55, 6.83, 7.78], [4.59, 7.92, 9.05], [4.74, 1.04, 10.1], [2.74, 10.47, 3.95], [7.82, 4.53, 10.53], [9.7, 4.19, 5.04], [4.74, 4.75, 10.08], [5.81, 8.39, 1.44], [3.16, 7.9, 7.08], [7.83, 9.69, 3.12], [8.67, 7.31, 10.34], [6.35, 5.03, 3.78], [6.44, 6.29, 0.25], [9.71, 3.71, 2.49], [1.51, 0.83, 2.82], [6.76, 2.84, 6.57], [0.74, 6.9, 8.2], [8.55, 2.13, 9.38], [5.88, 2.97, 2.62], [0.46, 3.98, 10.45], [0.58, 10.55, 8.24], [2.22, 8.64, 0.24], [3.08, 3.35, 2.03], [5.12, 0.55, 1.04], [1.23, 6.37, 10.48]]}}, "density": {"method": "The volume that VASP's r²SCAN gave after the learned potential's quench.", "known_error": "Against 31 measured amorphous metals it was 3% high on average, and its root-mean-square error in a change was 9%.", "g_per_cm3": 6.79}, "resistivity": {"method": "Calculated by the Kubo–Greenwood formula, in r²SCAN without spin, by our plane-wave PAW DFT code, at 500 eV on a shifted 3×3×3 mesh. The formula's delta function is broadened to a half-width of 0.1 eV at 1/e of its height. The conductivity is averaged over the axes. The structure is VASP's relaxed one, with no thermal motion, so the temperature enters only by the Fermi function. Spin–orbit coupling, localisation beyond the cell, and a real sample's impurities, voids and surfaces are left out.", "known_error": "It narrowly missed our bar on 93 measured amorphous metals with under 40% of Mn, Fe and Co. It was about 10% low on average, and the root-mean-square error of the logarithm was 26% (32% among films), against 53% for one constant. By a split made afterwards, the 71 that are based on transition metals give 21% against 28%, with 83% of clearly different pairs in the right order, where our bar is 85%. All ten that measure over 300 µΩ cm came out at 0.4 to 0.7 of that. Only one of the 93 held nitrogen, and none was a boride or phosphide of an early transition metal.", "at_300_k_microohm_cm": 208.0, "at_other_broadenings_microohm_cm": {"0.05 eV": 221.0, "0.2 eV": 205.0, "0.4 eV": 198.0}, "notes_on_the_results": {"cautions": ["The ten checked alloys that were calculated at over 200 µΩ cm came out at 0.5 to 1.4 of their measured values, and mostly too low."]}}, "density_of_states": {"method": "Our sums over the same levels, in r²SCAN without spin, by our plane-wave PAW DFT code, each broadened by exp(−x²/s²) with s = 0.15 eV, and counting both spins.", "known_error": "It wasn't checked against measurements. A measured Sommerfeld coefficient is larger than the bare one, by the electrons' coupling to vibrations and spins.", "at_the_fermi_level_per_ev_and_atom": 0.52}, "run_times": ["r²SCAN ground state and Kubo–Greenwood sums in our DFT code (100 atoms): 179 s on 16 vCPUs (AMD EPYC)."]}